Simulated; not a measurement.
{"formula": "TaNiAs", "space_group": "Pnma", "property": "vacancy", "of": {"defect": "Ni vacancy", "charge": 0}, "method": {"name": "r²SCAN supercell, relaxed in a fixed cell", "program": "our DFT code", "known_error": "In 25 pure metals the vacancy's energy was 0.3 eV from the measured one on average and up to 1.1 eV off; no alloy or metallic compound was checked, and of magnetic compounds only two oxides, whose O vacancies were 0.3 and 0.9 eV too high."}, "notes": ["It is in a supercell of 48 atoms that repeats every 9.6 Å.", "In the compound the chemical potential of Ni is at most its element's, and wherever it is lower, the vacancy costs less by as much.", "The values leave out spin–orbit coupling."], "structure": {"cell": {"a": 6.301, "b": 3.664, "c": 7.289}, "sites": [["Ta", "4c", 0.0151, 0.25, 0.161], ["Ni", "4c", 0.1654, 0.25, 0.5788], ["As", "4c", 0.2937, 0.25, 0.8815]], "relaxed_in": "r²SCAN", "starting_structure": "a calculated one from the Materials Project"}, "values": {"formation_energy_with_its_atom_put_in_its_element_eV": 0.17, "the_same_with_no_atom_moved_eV": 0.41, "element_as": "ferromagnetic fcc Ni (space group Fm-3m)", "change_of_net_moment_muB": 0.0}, "ground_state": {"method": "r²SCAN", "program": "our DFT code", "energy_above_hull_meV_per_atom": 36, "magnetic_order": "none"}, "repeats": [{"of": "a vacancy", "report": ["Vacancy of Ni, by VASP in r²SCAN, with the atoms where our DFT code left them: 0.17 eV, against ferromagnetic fcc Ni (space group Fm-3m). VASP was run without spin, since the first relaxation ended with no moment, so it doesn't check the moment.", "It ran on the relaxation's k-points, where it gave 0.17 eV, and takes the first calculation's correction for finer ones. Its own bands weren't checked for crowding by electrons or holes.", "The repeat keeps the first calculation's atoms and supercell, so it doesn't show whether a lower form was missed, or test the supercell's size."]}], "notes_on_the_results": {"notes": ["Relaxing moves the nearest atoms: 4 As by 0.06 to 0.17 Å inwards; 2 Ta by 0.02 Å inwards.", "A learned potential (PET-OMat) gave DFT its first guess, and found no other low minimum by pushing the atoms around this vacancy."]}, "run_times": {"this_property": ["The learned potential PET-OMat, relaxations of a supercell with a vacancy (47 atoms, 1 defect position): 24 s on 16 vCPUs (AMD EPYC).", "Our DFT code, r²SCAN relaxation in a fixed cell, 2 runs (3×3×3 k-mesh): 70 s (48 atoms, 4 steps) and 93 s (47 atoms, 5 steps) on 16 vCPUs (Intel Xeon).", "Our DFT code, r²SCAN single point, 5 runs: from 18 s (12 atoms, 864 k-points) to 4.4 min (47 atoms, 6×6×6 k-mesh) on 16 vCPUs (Intel Xeon), summing to 8.6 min.", "Our DFT code, r²SCAN single point (12 atoms, 108 k-points): 21 s on 4 vCPUs (Intel Xeon).", "Together these used 3.1 vCPU-hours.", "Its runs, timed or not, include those on the perfect crystal, but not any shared ones behind its element's energy."]}}